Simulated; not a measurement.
{"formula": "Ba3ZnRuIrO9", "space_group": "P-3m1", "property": "effective masses", "method": {"name": "r²SCAN without spin–orbit coupling or phonons, as the bare bands' conductivity masses, averaged over each edge's carriers at 300 K", "program": "The DFT code and BoltzTraP2 26.3.1", "known_error": "We have no test on magnets or on bands as narrow as its electrons' and holes', whose masses depend strongly on the functional, and whose real carriers often hop as small polarons."}, "notes": ["A carrier's mass is the harmonic mean over directions.", "The distance to the next band is the least at one k-point, among the states within 0.1 eV of the edge.", "The masses are averaged over magnetic domains.", "The moments are held in their order, which a real crystal may have lost at 300 K. Another order, even of nearly the same energy, can halve or double a heavy mass.", "Values are capped at 50 mₑ. A heavier mass is only rough, and the interpolation's noise can make it far too light.", "The remaining notes are on the crystal's structure and ground state.", "The ground state's band edges weren't searched for again with spin–orbit coupling, so its gap with that may be too wide. The ground state's two gaps alone don't show whether spin–orbit coupling has inverted the bands.", "The magnetic orders were compared without spin–orbit coupling, which is strong on Ru and Ir, and can change which is lowest.", "r²SCAN can choose the wrong magnetic order, or give one to a crystal that really has none."], "caution": "Some of these results are doubtful; see the notes after them.", "structure": {"cell": {"a": 5.78, "c": 14.242}, "sites": [["Ba", "2c", 0, 0, 0.2488], ["Ba", "2d", "1/3", "2/3", 0.0877], ["Ba", "2d", "1/3", "2/3", 0.4108], ["Zn", "1a", 0, 0, 0], ["Zn", "1b", 0, 0, 0.5], ["Ru", "2d", "1/3", "2/3", 0.6533], ["Ir", "2d", "1/3", "2/3", 0.8443], ["O", "6i", 0.1716, 0.8284, 0.5835], ["O", "6i", 0.1706, 0.8294, 0.9171], ["O", "6i", 0.484, 0.516, 0.7496]], "relaxed_in": "r²SCAN", "starting_structure": "a calculated one from the Materials Project"}, "values": {"electron_mass_mₑ": 6.4, "electron_masses_by_direction_mₑ": {"in the ab plane": 4.3, "along c": "over 50"}, "electron_density_of_states_mass_mₑ": 6.9, "effective_density_of_conduction_states_at_300_K_per_cm3": 4.5e+20, "distance_to_the_next_conduction_band_of_its_spin_eV": 0.0, "hole_mass_mₑ": 6.7, "hole_masses_by_direction_mₑ": {"in the ab plane": 4.6, "along c": "over 50"}, "hole_density_of_states_mass_mₑ": 5.5, "effective_density_of_valence_states_at_300_K_per_cm3": 3.2e+20, "distance_to_the_next_valence_band_of_its_spin_eV": 0.01}, "ground_state": {"method": "r²SCAN", "program": "dft", "energy_above_hull_meV_per_atom": 5, "magnetic_order": "antiferromagnetic"}, "notes_on_the_results": {"notes": ["Spin–orbit coupling, which is left out, takes much of r²SCAN's gap, so the real masses may be far from these, and even several times lighter.", "Electrons: 4.29 mₑ in the ab plane and over 930 along c, with a harmonic mean of 6.42. Their density-of-states mass, with all bands and valleys, is 6.90 mₑ. At the edge's own wavevector, the next band of its spin lies 0.07 eV higher. Among the states within 0.1 eV of the edge, that vertical distance falls to zero.", "Holes: 4.63 mₑ in the ab plane and 71 along c, with a harmonic mean of 6.73. Their density-of-states mass, with all bands and valleys, is 5.51 mₑ. At the edge's own wavevector, the next band of its spin lies 0.08 eV lower. Among the states within 0.1 eV of the edge, that vertical distance falls to about 0.01 eV.", "The gap of these bands, 0.15 eV, is well under HSE06's, 0.99, but HSE06 can overstate the gaps of such compounds, so either may be the nearer.", "The real crystal may be a metal, without these band edges.", "The magnetic cell is twice as large as the crystal's primitive cell. That folds the bands, so the next band can be the same one, brought from another wavevector.", "The remaining notes are on the crystal's structure and ground state.", "In its magnetic order, a distortion strains the crystal by up to 0.3% and shifts atoms by up to 0.02 Å, which is averaged out in the structure that is given.", "Without a U, the gap in r²SCAN of a compound with moments on an open d shell can be several times too narrow."]}, "run_times": {"this_property": ["r²SCAN single point with band energies, 8 runs (60 atoms, 64 k-points, spin-polarised): from 82 s (bands at 22 k-points) to 5.4 min (bands at 160 k-points) on 16 vCPUs (AMD EPYC), summing to 33 min.", "BoltzTraP2, band interpolation and Boltzmann transport (60 atoms, 18 bands, 387 irreducible k-points): 5 s on 4 vCPUs (AMD EPYC).", "Together these used 8.9 vCPU-hours."]}}